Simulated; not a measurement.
{"formula": "Cs(Cl2)(NO3)2", "space_group": "P-1", "property": "relaxed structure and formation energy", "method": {"name": "r²SCAN", "program": "dft", "known_error": "On oxides and halides in our tests, it missed measured formation enthalpies by 0.07 eV per atom and volumes by 1% on average. Its competing phases and elements may have used any of our builds. Put on one zero, their energies agreed within 0.13 meV per atom in nine of ten, but about one magnetic run in fifty ended in another state."}, "notes": ["DFT took every step of the relaxation. No distortion of lower symmetry was looked for, except any that an order of spins or orbitals brings, so the crystal may be unstable against one.", "The hull is built from a list of measured and predicted phases of these elements, in the same method. Most of those were relaxed by a learned potential and then loosely by DFT, which in a few left the potential's cell as it was.", "The states at the Fermi level are averaged over about 0.1 eV.", "A label such as O1 counts that element's sites, in the structure's order.", "The formation energy is relative to bcc Cs, N₂ molecules, Cl₂ molecules and O₂ molecules.", "Our list of phases has no other structure of this formula, so none was compared.", "Without a U, r²SCAN can turn an insulating oxide or halide with moments into a metal.", "r²SCAN can give a metal moments that are too large, or that the real one lacks, and can choose the wrong order."], "caution": "Some of these results are doubtful; see the notes after them.", "structure": {"cell": {"a": 5.576, "b": 6.302, "c": 6.762, "alpha": 99.87, "beta": 109.99, "gamma": 100.53}, "sites": [["Cs", "1a", 0, 0, 0], ["N", "2i", 0.3202, 0.7775, 0.5375], ["Cl", "2i", 0.472, 0.5756, 0.1319], ["O", "2i", 0.1156, 0.7111, 0.3705], ["O", "2i", 0.3144, 0.8491, 0.7177], ["O", "2i", 0.4609, 0.2265, 0.4747]], "relaxed_in": "r²SCAN", "before_relaxation": {"source": "a calculated one from the Alexandria database", "space_group": "P-1", "cell": {"a": 6.05, "b": 6.308, "c": 7.174, "alpha": 108.6, "beta": 113.05, "gamma": 95.07}, "sites": [["Cs", "1a", 0, 0, 0], ["N", "2i", 0.2952, 0.7727, 0.5275], ["Cl", "2i", 0.4705, 0.5701, 0.1333], ["O", "2i", 0.1111, 0.7024, 0.3419], ["O", "2i", 0.2686, 0.8442, 0.6999], ["O", "2i", 0.4899, 0.229, 0.4595]]}}, "values": {"formation_energy_eV_per_atom": -0.507, "energy_above_hull_meV_per_atom": 51, "cohesive_energy_eV_per_atom": 3.23, "band_gap_eV": 0.0, "states_at_fermi_level_per_eV_per_atom": 0.5, "unenhanced_sommerfeld_coefficient_mJ_per_K2_per_mol_of_atoms": 1.17, "density_g_per_cm3": 2.56, "volume_Å3_per_atom": 19.31, "magnetic_order": "ferromagnetic", "kind_of_order_is_decided_in_this_method": false, "net_moment_μB_per_formula_unit": 1.0, "dimensions_of_bonding": 3, "is_polar": false, "nearest_neighbours_Å": {"N–O": 1.24, "Cl–Cl": 2.02, "Cs–O": 3.15}, "neighbours": {"Cs": "8 O at 3.15 to 3.50 Å and 2 Cl at 3.83 Å [4 more Cl at 4.04 to 4.08 Å]", "N": "3 O (2 at 1.24 and 1 at 1.26 Å)", "Cl": "1 Cl at 2.02 Å and 1 Cs at 3.83 Å", "O1": "1 N at 1.24 Å and 1 Cs at 3.30 Å", "O2": "1 N at 1.24 Å and 2 Cs at 3.15 and 3.50 Å", "O3": "1 N at 1.26 Å and 1 Cs at 3.22 Å"}, "shortest_distances_of_other_pairs_Å": {"Cs–N": 3.82}, "lowest_mixture_of_other_formulas": [{"formula": "CsNO3", "space_group": "P3_1", "share_of_atoms": 0.455, "formation_energy_eV_per_atom": -1.072}, {"formula": "N2O4", "space_group": "Im-3", "share_of_atoms": 0.273, "formation_energy_eV_per_atom": -0.176, "structure_is_from": "the Materials Project"}, {"formula": "Cl2", "space_group": "Cmce", "share_of_atoms": 0.182, "formation_energy_eV_per_atom": -0.108, "structure_is_from": "the Materials Project"}, {"formula": "O2", "space_group": "C2/m", "share_of_atoms": 0.091, "formation_energy_eV_per_atom": -0.028, "structure_is_from": "the Materials Project"}], "energy_above_that_mixture_meV_per_atom": 51}, "notes_on_the_results": {"notes": ["A rougher run with slight opposed spins ended close enough in energy to parallel spins that those may not be the lowest, so the kind of order isn't decided.", "Started from a learned potential's guess instead, DFT relaxes the crystal into another form, which isn't clearly lower.", "Any gap is under 0.05 eV. Its Fermi level lies about 0.2 eV below a gap of about 2.8 eV, with 1 hole between them for every 11 atoms."]}, "run_times": {"relaxation_and_ground_state": ["The learned potential PET-MAD, first guess at the structure, which DFT may not use (11 atoms): 13 s on 4 vCPUs (Intel Xeon).", "r²SCAN single point, 4 runs (11 atoms): from 10 s (100 k-points, light settings) to 21 s (48 k-points, spin-polarised) on 4 vCPUs (Intel Xeon), summing to 60 s.", "r²SCAN single point, 18 runs (11 atoms): from 7 s (96 k-points, spin-polarised, light settings) to 61 s (490 k-points, spin-polarised) on 16 vCPUs (Intel Xeon), summing to 4.6 min.", "r²SCAN relaxation, 10 runs (11 atoms): from 9 s (80 k-points, spin-polarised, 2 steps) to 87 s (245 k-points, spin-polarised, 16 steps) on 16 vCPUs, summing to 5.7 min.", "r²SCAN single point with band energies, 2 runs (11 atoms, 490 k-points, spin-polarised): 25 s (bands at 69 k-points) and 68 s (bands at 586 k-points) on 16 vCPUs.", "Together these used 3.2 vCPU-hours."]}}